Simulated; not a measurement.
{"material": "amorphous Al₀.₈Ca₀.₂O₁.₂N₀.₁₃ on GaN", "family": "amorphous insulators on GaN and silicon carbide", "design": {"channel": "GaN", "host": "Al", "guest": "Ca", "share": 0.2, "nitrogen": 0.1}, "what": "one periodic stack of amorphous Al₀.₈Ca₀.₂O₁.₂N₀.₁₃ and GaN(0001), with two interfaces", "formula": "Al44Ca11Ga120H18N128O74", "method": "Quenched from the melt with the learned potential PET-MAD, and partly relaxed in r²SCAN with the channel's inner planes held. The barriers use this stack's line-up, HSE06 edges for the channel, and dielectric-dependent PBE0 edges for the vibrating glass. The channel is two mirrored halves, whose backs are capped with hydrogen and face each other across a gap.", "check_against_measurements": {"summary": "Barriers for holes were compared with 18 photoemission values from three groups, mostly of simple oxides on GaN. A change of insulator within one group's values was 0.63 eV off, against 1.03 eV for predicting no change, but among the metal oxides alone it was hardly better than predicting no change. Barriers for electrons failed the same check (1.6 eV off, no better than no change), and oxynitrides, the interface's own dipole and the other properties are unchecked.", "properties": {"barrier for holes": {"bar": "missed, with an error in a change of 0.63 eV, where 0.5 was allowed and predicting no change gives 1.03", "least_change_taken_as_resolved": "0.65 eV"}}, "failed": {"barrier for electrons": "an error in a change of 1.63 eV, against a bar of 0.50 and 1.60 for predicting no change"}}, "known_limit": "Against 12 measured cases on GaN and SiC, ten of this method's conduction edges were within about 0.8 eV, as often high as low. MgO's was about 3 eV too low, and that of an oxide of Al and Ti 1.5 eV too high. So a change in the barrier for electrons between insulators was no better than predicting none.", "caveats": ["By our own rule, a cell is partly crystallised if its cations' strongest Bragg peak is over half a perfect crystal's. Glassy ones have 0.15 to 0.4 of it, and some lie between.", "The hybrid's gaps of these glasses can miss those of real films by about 2 eV either way. Silica's is 9.9 eV against a measured 8.9 (Afanas'ev and Stesmans, 2000), and MgO's barriers on GaN are 2.3 eV for holes and 0.1 for electrons, against a measured 1.2 and 2.8 (Supardan and colleagues, 2019)."], "against_photoemission": "This very pair wasn't compared. In the check's Al₂O₃ on GaN, the insulator's conduction edge over the channel's valence edge is 0.13 eV above the median of 3 series of measurements (whose values span 0.8 eV), and the barrier for holes is within 0.1 eV of the median of 2 series of measurements (whose values span 0.8 eV). Nitrogen moves the valence edge, and this design may miss by another amount.", "quench_ps": 13.8, "partly_crystallised": false, "strongest_bragg_peak_of_the_cations": 0.292, "barriers_ev": {"electrons": 2.357, "holes": 0.62}, "r2scan_gap_at_one_k_point_ev": 0.436, "largest_force_left_ev_angstrom": 0.11, "structure_from_learned_potential": {"lattice_angstrom": [[9.567, 5.524, 0.0], [-9.567, 5.524, 0.0], [0.0, 0.0, 46.531]], "sites_fractional": [["Ga", 0.9981, 0.4983, 0.6044], ["Ga", 0.1648, 0.8355, 0.6015], ["Ga", 0.9945, 0.9998, 0.6033], ["Ga", 0.1635, 0.3355, 0.6022], ["Ga", 0.3381, 0.6732, 0.6028], ["Ga", 0.3319, 0.1694, 0.5996], ["Ga", 0.494, 0.4963, 0.6033], ["Ga", 0.6618, 0.8321, 0.5991], ["Ga", 0.4982, 0.003, 0.6001], ["Ga", 0.6684, 0.3379, 0.6054], ["Ga", 0.834, 0.6667, 0.6023], ["Ga", 0.8375, 0.165, 0.6044], ["N", 0.1644, 0.6665, 0.5907], ["N", 0.3304, 0.0016, 0.5879], ["N", 0.1619, 0.1669, 0.5892], ["N", 0.3311, 0.5024, 0.5892], ["N", 0.4979, 0.8373, 0.5867], ["N", 0.5022, 0.3339, 0.5889], ["N", 0.6631, 0.6625, 0.5897], ["N", 0.8319, 0.9999, 0.5881], ["N", 0.6708, 0.1706, 0.5912], ["N", 0.835, 0.5004, 0.5894], ["N", 0.9991, 0.8359, 0.5886], ["N", 0.9979, 0.3343, 0.5893], ["Ga", 0.166, 0.6656, 0.5477], ["Ga", 0.3328, 0.9998, 0.5461], ["Ga", 0.1652, 0.1663, 0.5469], ["Ga", 0.3334, 0.5004, 0.5472], ["Ga", 0.4992, 0.8335, 0.5458], ["Ga", 0.5017, 0.3341, 0.547], ["Ga", 0.6662, 0.6654, 0.5471], ["Ga", 0.8339, 0.0009, 0.5466], ["Ga", 0.6685, 0.1683, 0.548], ["Ga", 0.8338, 0.4997, 0.5475], ["Ga", 0.9997, 0.8338, 0.5469], ["Ga", 0.9995, 0.3335, 0.5473], ["N", 0.0, 0.5, 0.5334], ["N", 0.1667, 0.8333, 0.5334], ["N", 0.0, 0.0, 0.5334], ["N", 0.1667, 0.3333, 0.5334], ["N", 0.3333, 0.6667, 0.5334], ["N", 0.3333, 0.1667, 0.5334], ["N", 0.5, 0.5, 0.5334], ["N", 0.6667, 0.8333, 0.5334], ["N", 0.5, 0.0, 0.5334], ["N", 0.6667, 0.3333, 0.5334], ["N", 0.8333, 0.6667, 0.5334], ["N", 0.8333, 0.1667, 0.5334], ["Ga", 0.0, 0.5, 0.4914], ["Ga", 0.1667, 0.8333, 0.4914], ["Ga", 0.0, 0.0, 0.4914], ["Ga", 0.1667, 0.3333, 0.4914], ["Ga", 0.3333, 0.6667, 0.4914], ["Ga", 0.3333, 0.1667, 0.4914], ["Ga", 0.5, 0.5, 0.4914], ["Ga", 0.6667, 0.8333, 0.4914], ["Ga", 0.5, 0.0, 0.4914], ["Ga", 0.6667, 0.3333, 0.4914], ["Ga", 0.8333, 0.6667, 0.4914], ["Ga", 0.8333, 0.1667, 0.4914], ["N", 0.1667, 0.6667, 0.4776], ["N", 0.3333, 1.0, 0.4776], ["N", 0.1667, 0.1667, 0.4776], ["N", 0.3333, 0.5, 0.4776], ["N", 0.5, 0.8333, 0.4776], ["N", 0.5, 0.3333, 0.4776], ["N", 0.6667, 0.6667, 0.4776], ["N", 0.8333, 1.0, 0.4776], ["N", 0.6667, 0.1667, 0.4776], ["N", 0.8333, 0.5, 0.4776], ["N", 0.0, 0.8333, 0.4776], ["N", 1.0, 0.3333, 0.4776], ["Ga", 0.1667, 0.6667, 0.4355], ["Ga", 0.3333, 1.0, 0.4355], ["Ga", 0.1667, 0.1667, 0.4355], ["Ga", 0.3333, 0.5, 0.4355], ["Ga", 0.5, 0.8333, 0.4355], ["Ga", 0.5, 0.3333, 0.4355], ["Ga", 0.6667, 0.6667, 0.4355], ["Ga", 0.8333, 1.0, 0.4355], ["Ga", 0.6667, 0.1667, 0.4355], ["Ga", 0.8333, 0.5, 0.4355], ["Ga", 0.0, 0.8333, 0.4355], ["Ga", 1.0, 0.3333, 0.4355], ["N", 0.0, 0.5, 0.4218], ["N", 0.1667, 0.8333, 0.4218], ["N", 0.0, 0.0, 0.4218], ["N", 0.1667, 0.3333, 0.4218], ["N", 0.3333, 0.6667, 0.4218], ["N", 0.3333, 0.1667, 0.4218], ["N", 0.5, 0.5, 0.4218], ["N", 0.6667, 0.8333, 0.4218], ["N", 0.5, 0.0, 0.4218], ["N", 0.6667, 0.3333, 0.4218], ["N", 0.8333, 0.6667, 0.4218], ["N", 0.8333, 0.1667, 0.4218], ["Ga", 0.0, 0.5, 0.3797], ["Ga", 0.1667, 0.8333, 0.3797], ["Ga", 0.0, 0.0, 0.3797], ["Ga", 0.1667, 0.3333, 0.3797], ["Ga", 0.3333, 0.6667, 0.3797], ["Ga", 0.3333, 0.1667, 0.3797], ["Ga", 0.5, 0.5, 0.3797], ["Ga", 0.6667, 0.8333, 0.3797], ["Ga", 0.5, 0.0, 0.3797], ["Ga", 0.6667, 0.3333, 0.3797], ["Ga", 0.8333, 0.6667, 0.3797], ["Ga", 0.8333, 0.1667, 0.3797], ["N", 0.1667, 0.6667, 0.366], ["N", 0.3333, 1.0, 0.366], ["N", 0.1667, 0.1667, 0.366], ["N", 0.3333, 0.5, 0.366], ["N", 0.5, 0.8333, 0.366], ["N", 0.5, 0.3333, 0.366], ["N", 0.6667, 0.6667, 0.366], ["N", 0.8333, 1.0, 0.366], ["N", 0.6667, 0.1667, 0.366], ["N", 0.8333, 0.5, 0.366], ["N", 0.0, 0.8333, 0.366], ["N", 1.0, 0.3333, 0.366], ["H", 0.3333, 1.0, 0.344], ["H", 0.1667, 0.1667, 0.344], ["H", 0.3333, 0.5, 0.344], ["H", 0.5, 0.8333, 0.344], ["H", 0.6667, 0.6667, 0.344], ["H", 0.6667, 0.1667, 0.344], ["H", 0.8333, 0.5, 0.344], ["H", 0.0, 0.8333, 0.344], ["H", 1.0, 0.3333, 0.344], ["Ga", 0.0018, 0.505, 0.0019], ["Ga", 0.1702, 0.837, 0.0009], ["Ga", 0.0053, 0.0113, 0.9995], ["Ga", 0.1735, 0.3403, 0.9996], ["Ga", 0.3345, 0.6679, 0.9999], ["Ga", 0.3371, 0.1717, 0.0001], ["Ga", 0.5053, 0.5042, 0.0018], ["Ga", 0.6704, 0.8351, 0.9997], ["Ga", 0.5036, 0.0025, 0.9984], ["Ga", 0.6762, 0.3386, 0.9989], ["Ga", 0.8373, 0.6709, 0.0022], ["Ga", 0.8434, 0.174, 1.0], ["N", 0.1716, 0.6729, 0.0147], ["N", 0.3374, 0.0043, 0.0127], ["N", 0.1732, 0.1736, 0.0143], ["N", 0.3398, 0.5067, 0.0144], ["N", 0.5024, 0.8357, 0.0126], ["N", 0.506, 0.3352, 0.0131], ["N", 0.6711, 0.6705, 0.0146], ["N", 0.8359, 0.0032, 0.0133], ["N", 0.6703, 0.1669, 0.0127], ["N", 0.835, 0.5044, 0.0153], ["N", 0.0052, 0.8416, 0.013], ["N", 0.0067, 0.3392, 0.0147], ["Ga", 0.1674, 0.6673, 0.0563], ["Ga", 0.3344, 0.0007, 0.0555], ["Ga", 0.1677, 0.1679, 0.0559], ["Ga", 0.3336, 0.5007, 0.0561], ["Ga", 0.5003, 0.8336, 0.0552], ["Ga", 0.5012, 0.3332, 0.0555], ["Ga", 0.6671, 0.6672, 0.0563], ["Ga", 0.8338, 0.0005, 0.0555], ["Ga", 0.6673, 0.1665, 0.0551], ["Ga", 0.8331, 0.5, 0.0565], ["Ga", 0.001, 0.8351, 0.0558], ["Ga", 0.0011, 0.3337, 0.0561], ["N", 0.0, 0.5, 0.0696], ["N", 0.1667, 0.8333, 0.0696], ["N", 0.0, 0.0, 0.0696], ["N", 0.1667, 0.3333, 0.0696], ["N", 0.3333, 0.6667, 0.0696], ["N", 0.3333, 0.1667, 0.0696], ["N", 0.5, 0.5, 0.0696], ["N", 0.6667, 0.8333, 0.0696], ["N", 0.5, 0.0, 0.0696], ["N", 0.6667, 0.3333, 0.0696], ["N", 0.8333, 0.6667, 0.0696], ["N", 0.8333, 0.1667, 0.0696], ["Ga", 0.0, 0.5, 0.1116], ["Ga", 0.1667, 0.8333, 0.1116], ["Ga", 0.0, 0.0, 0.1116], ["Ga", 0.1667, 0.3333, 0.1116], ["Ga", 0.3333, 0.6667, 0.1116], ["Ga", 0.3333, 0.1667, 0.1116], ["Ga", 0.5, 0.5, 0.1116], ["Ga", 0.6667, 0.8333, 0.1116], ["Ga", 0.5, 0.0, 0.1116], ["Ga", 0.6667, 0.3333, 0.1116], ["Ga", 0.8333, 0.6667, 0.1116], ["Ga", 0.8333, 0.1667, 0.1116], ["N", 0.1667, 0.6667, 0.1254], ["N", 0.3333, 1.0, 0.1254], ["N", 0.1667, 0.1667, 0.1254], ["N", 0.3333, 0.5, 0.1254], ["N", 0.5, 0.8333, 0.1254], ["N", 0.5, 0.3333, 0.1254], ["N", 0.6667, 0.6667, 0.1254], ["N", 0.8333, 1.0, 0.1254], ["N", 0.6667, 0.1667, 0.1254], ["N", 0.8333, 0.5, 0.1254], ["N", 0.0, 0.8333, 0.1254], ["N", 1.0, 0.3333, 0.1254], ["Ga", 0.1667, 0.6667, 0.1674], ["Ga", 0.3333, 1.0, 0.1674], ["Ga", 0.1667, 0.1667, 0.1674], ["Ga", 0.3333, 0.5, 0.1674], ["Ga", 0.5, 0.8333, 0.1674], ["Ga", 0.5, 0.3333, 0.1674], ["Ga", 0.6667, 0.6667, 0.1674], ["Ga", 0.8333, 1.0, 0.1674], ["Ga", 0.6667, 0.1667, 0.1674], ["Ga", 0.8333, 0.5, 0.1674], ["Ga", 0.0, 0.8333, 0.1674], ["Ga", 1.0, 0.3333, 0.1674], ["N", 0.0, 0.5, 0.1812], ["N", 0.1667, 0.8333, 0.1812], ["N", 0.0, 0.0, 0.1812], ["N", 0.1667, 0.3333, 0.1812], ["N", 0.3333, 0.6667, 0.1812], ["N", 0.3333, 0.1667, 0.1812], ["N", 0.5, 0.5, 0.1812], ["N", 0.6667, 0.8333, 0.1812], ["N", 0.5, 0.0, 0.1812], ["N", 0.6667, 0.3333, 0.1812], ["N", 0.8333, 0.6667, 0.1812], ["N", 0.8333, 0.1667, 0.1812], ["Ga", 0.0, 0.5, 0.2233], ["Ga", 0.1667, 0.8333, 0.2233], ["Ga", 0.0, 0.0, 0.2233], ["Ga", 0.1667, 0.3333, 0.2233], ["Ga", 0.3333, 0.6667, 0.2233], ["Ga", 0.3333, 0.1667, 0.2233], ["Ga", 0.5, 0.5, 0.2233], ["Ga", 0.6667, 0.8333, 0.2233], ["Ga", 0.5, 0.0, 0.2233], ["Ga", 0.6667, 0.3333, 0.2233], ["Ga", 0.8333, 0.6667, 0.2233], ["Ga", 0.8333, 0.1667, 0.2233], ["N", 0.1667, 0.6667, 0.237], ["N", 0.3333, 1.0, 0.237], ["N", 0.1667, 0.1667, 0.237], ["N", 0.3333, 0.5, 0.237], ["N", 0.5, 0.8333, 0.237], ["N", 0.5, 0.3333, 0.237], ["N", 0.6667, 0.6667, 0.237], ["N", 0.8333, 1.0, 0.237], ["N", 0.6667, 0.1667, 0.237], ["N", 0.8333, 0.5, 0.237], ["N", 0.0, 0.8333, 0.237], ["N", 1.0, 0.3333, 0.237], ["H", 0.3333, 1.0, 0.2589], ["H", 0.1667, 0.1667, 0.2589], ["H", 0.3333, 0.5, 0.2589], ["H", 0.5, 0.8333, 0.2589], ["H", 0.6667, 0.6667, 0.2589], ["H", 0.6667, 0.1667, 0.2589], ["H", 0.8333, 0.5, 0.2589], ["H", 0.0, 0.8333, 0.2589], ["H", 1.0, 0.3333, 0.2589], ["N", 0.9247, 0.1075, 0.9041], ["O", 0.9962, 0.4673, 0.6456], ["Al", 0.4406, 0.7835, 0.8838], ["O", 0.9434, 0.482, 0.8038], ["Al", 0.0225, 0.0423, 0.8845], ["Al", 0.7138, 0.7967, 0.8776], ["O", 0.3409, 0.8213, 0.9078], ["O", 0.1059, 0.6446, 0.7168], ["O", 0.1995, 0.2082, 0.9176], ["O", 0.4398, 0.4008, 0.9114], ["Al", 0.5135, 0.8759, 0.6559], ["Al", 0.1477, 0.4966, 0.9464], ["Al", 0.8333, 0.4189, 0.6662], ["O", 0.3207, 0.1644, 0.6403], ["O", 0.6726, 0.8113, 0.9606], ["Al", 0.0618, 0.4697, 0.7279], ["O", 0.7486, 0.2265, 0.9133], ["Al", 0.3206, 0.2464, 0.8853], ["Al", 0.7409, 0.5893, 0.8315], ["Al", 0.6, 0.0704, 0.7957], ["N", 0.7015, 0.6776, 0.9083], ["Al", 0.2263, 0.0847, 0.8252], ["O", 0.0643, 0.9324, 0.9126], ["Al", 0.4283, 0.9543, 0.7148], ["Al", 0.2142, 0.3381, 0.7166], ["Al", 0.8995, 0.2523, 0.8922], ["O", 0.9006, 0.3502, 0.7428], ["Al", 0.7328, 0.9481, 0.755], ["N", 0.1298, 0.4174, 0.6966], ["O", 0.048, 0.2966, 0.7866], ["O", 0.8671, 0.6969, 0.805], ["O", 0.3523, 0.4306, 0.7426], ["Ca", 0.7166, 0.0002, 0.9305], ["Al", 0.6729, 0.6609, 0.9472], ["O", 0.7063, 0.3345, 0.9605], ["O", 0.3365, 0.2582, 0.8128], ["Ca", 0.2342, 0.9304, 0.879], ["O", 0.8479, 0.2858, 0.6837], ["Al", 0.5282, 0.5362, 0.8852], ["O", 0.1611, 0.7517, 0.794], ["O", 0.4264, 0.5674, 0.8134], ["O", 0.3005, 0.6649, 0.9586], ["O", 0.8917, 0.1552, 0.6426], ["Al", 0.2985, 0.8429, 0.8222], ["O", 0.6721, 0.5632, 0.7545], ["O", 0.3048, 0.8867, 0.7448], ["Al", 0.3241, 0.0393, 0.7673], ["Al", 0.0051, 0.6631, 0.8169], ["Al", 0.9189, 0.2106, 0.7587], ["O", 0.4624, 0.4582, 0.642], ["Ca", 0.6593, 0.5549, 0.6697], ["O", 0.5421, 0.609, 0.7025], ["Ca", 0.2119, 0.2369, 0.774], ["Al", 0.8324, 0.3647, 0.8315], ["Al", 0.6001, 0.787, 0.7049], ["O", 0.0294, 0.0553, 0.9608], ["Al", 0.0899, 0.4626, 0.796], ["O", 0.1657, 0.564, 0.7617], ["Al", 0.9647, 0.6759, 0.7113], ["O", 0.3702, 0.715, 0.6408], ["O", 0.0173, 0.8303, 0.6928], ["O", 0.86, 0.6762, 0.6413], ["Al", 0.9931, 0.831, 0.656], ["O", 0.6817, 0.2096, 0.8229], ["O", 0.5733, 0.8188, 0.7408], ["O", 0.1757, 0.5238, 0.8291], ["O", 0.6696, 0.0062, 0.6758], ["O", 0.3342, 0.0098, 0.8347], ["Al", 0.3499, 0.3577, 0.9442], ["O", 0.1647, 0.8687, 0.6424], ["O", 0.6895, 0.3706, 0.6442], ["O", 0.1642, 0.825, 0.9582], ["O", 0.6504, 0.8543, 0.6376], ["O", 0.8938, 0.8672, 0.8722], ["O", 0.2828, 0.2632, 0.6908], ["O", 0.8432, 0.5258, 0.8479], ["O", 0.3698, 0.7748, 0.8497], ["O", 0.8402, 0.6754, 0.9611], ["Al", 0.3262, 0.8269, 0.9451], ["N", 0.1956, 0.3654, 0.9594], ["O", 0.4406, 0.3906, 0.8603], ["Al", 0.012, 0.3183, 0.6638], ["O", 0.0743, 0.2076, 0.7368], ["O", 0.3584, 0.0405, 0.6907], ["O", 0.3312, 0.1803, 0.9587], ["N", 0.9993, 0.5151, 0.9618], ["O", 0.7716, 0.8542, 0.6887], ["O", 0.6511, 0.6523, 0.8535], ["O", 0.4999, 0.1375, 0.778], ["Al", 0.8589, 0.3405, 0.9432], ["Ca", 0.0467, 0.555, 0.8755], ["Al", 0.8257, 0.7084, 0.7678], ["O", 0.9139, 0.3306, 0.8595], ["Al", 0.528, 0.4962, 0.7307], ["O", 0.5859, 0.111, 0.7208], ["O", 0.9576, 0.9618, 0.6434], ["O", 0.4623, 0.9929, 0.6399], ["Al", 0.4508, 0.4275, 0.8224], ["N", 0.032, 0.3894, 0.917], ["O", 0.4767, 0.9787, 0.958], ["Al", 0.8011, 0.9709, 0.6585], ["O", 0.8766, 0.1971, 0.9603], ["O", 0.8384, 0.5336, 0.6927], ["O", 0.183, 0.0163, 0.7899], ["Ca", 0.5379, 0.1944, 0.9298], ["Ca", 0.4159, 0.6928, 0.774], ["Ca", 0.5149, 0.2252, 0.8434], ["O", 0.5412, 0.3559, 0.7143], ["Al", 0.3441, 0.6045, 0.8415], ["Al", 0.161, 0.0592, 0.9398], ["Al", 0.3102, 0.3128, 0.6544], ["Al", 0.0394, 0.2229, 0.9355], ["Ca", 0.2179, 0.6336, 0.6751], ["O", 0.4534, 0.8902, 0.7998], ["O", 0.834, 0.8652, 0.7583], ["O", 0.1659, 0.3292, 0.6426], ["Ca", 0.9756, 0.9814, 0.7204], ["O", 0.611, 0.4434, 0.815], ["O", 0.9723, 0.7119, 0.7491], ["O", 0.8223, 0.0717, 0.7257], ["O", 0.5155, 0.5066, 0.9616], ["O", 0.295, 0.1322, 0.7403], ["Al", 0.1467, 0.7244, 0.7557], ["O", 0.4107, 0.1514, 0.8908], ["O", 0.118, 0.7504, 0.8462], ["Ca", 0.6717, 0.3179, 0.7508], ["O", 0.975, 0.6616, 0.9103], ["N", 0.1722, 0.1121, 0.8612], ["O", 0.4378, 0.8197, 0.693], ["O", 0.621, 0.8804, 0.887], ["Al", 0.7354, 0.1327, 0.7031], ["Al", 0.9909, 0.6647, 0.9478], ["Al", 0.385, 0.1989, 0.7089], ["O", 0.4087, 0.6068, 0.8783], ["Al", 0.3271, 0.0175, 0.6537], ["Al", 0.902, 0.7653, 0.9021], ["N", 0.7518, 0.0851, 0.7778]]}, "structure_after_r2scan": {"lattice_angstrom": [[9.567, 5.524, 0.0], [-9.567, 5.524, 0.0], [0.0, 0.0, 46.531]], "sites_fractional": [["Ga", 0.9966, 0.496, 0.6048], ["Ga", 0.1636, 0.834, 0.6019], ["Ga", 0.9935, 0.9981, 0.604], ["Ga", 0.163, 0.3338, 0.6027], ["Ga", 0.3372, 0.6719, 0.6033], ["Ga", 0.3311, 0.1675, 0.6002], ["Ga", 0.4925, 0.494, 0.6037], ["Ga", 0.6611, 0.8308, 0.5993], ["Ga", 0.4973, 0.0011, 0.6006], ["Ga", 0.6674, 0.3358, 0.6054], ["Ga", 0.8335, 0.6654, 0.6023], ["Ga", 0.8374, 0.1632, 0.6047], ["N", 0.1632, 0.6651, 0.5909], ["N", 0.3296, 1.0, 0.588], ["N", 0.1611, 0.1651, 0.5895], ["N", 0.3303, 0.5011, 0.5893], ["N", 0.4971, 0.836, 0.5868], ["N", 0.5009, 0.332, 0.5889], ["N", 0.662, 0.6608, 0.5898], ["N", 0.8317, 0.9984, 0.5882], ["N", 0.6702, 0.1684, 0.5912], ["N", 0.8344, 0.4989, 0.5894], ["N", 0.9987, 0.8352, 0.5887], ["N", 0.9976, 0.3328, 0.5895], ["Ga", 0.1658, 0.6658, 0.548], ["Ga", 0.3327, 0.9998, 0.5464], ["Ga", 0.165, 0.1661, 0.5473], ["Ga", 0.3332, 0.5004, 0.5475], ["Ga", 0.4991, 0.8334, 0.546], ["Ga", 0.5014, 0.3339, 0.5473], ["Ga", 0.666, 0.665, 0.5474], ["Ga", 0.834, 0.0008, 0.5469], ["Ga", 0.6684, 0.168, 0.5482], ["Ga", 0.8338, 0.4995, 0.5477], ["Ga", 0.9997, 0.834, 0.5471], ["Ga", 0.9995, 0.3334, 0.5475], ["N", 0.0, 0.5, 0.5334], ["N", 0.1667, 0.8333, 0.5334], ["N", 0.0, 0.0, 0.5334], ["N", 0.1667, 0.3333, 0.5334], ["N", 0.3333, 0.6667, 0.5334], ["N", 0.3333, 0.1667, 0.5334], ["N", 0.5, 0.5, 0.5334], ["N", 0.6667, 0.8333, 0.5334], ["N", 0.5, 0.0, 0.5334], ["N", 0.6667, 0.3333, 0.5334], ["N", 0.8333, 0.6667, 0.5334], ["N", 0.8333, 0.1667, 0.5334], ["Ga", 0.0, 0.5, 0.4914], ["Ga", 0.1667, 0.8333, 0.4914], ["Ga", 0.0, 0.0, 0.4914], ["Ga", 0.1667, 0.3333, 0.4914], ["Ga", 0.3333, 0.6667, 0.4914], ["Ga", 0.3333, 0.1667, 0.4914], ["Ga", 0.5, 0.5, 0.4914], ["Ga", 0.6667, 0.8333, 0.4914], ["Ga", 0.5, 0.0, 0.4914], ["Ga", 0.6667, 0.3333, 0.4914], ["Ga", 0.8333, 0.6667, 0.4914], ["Ga", 0.8333, 0.1667, 0.4914], ["N", 0.1667, 0.6667, 0.4776], ["N", 0.3333, 1.0, 0.4776], ["N", 0.1667, 0.1667, 0.4776], ["N", 0.3333, 0.5, 0.4776], ["N", 0.5, 0.8333, 0.4776], ["N", 0.5, 0.3333, 0.4776], ["N", 0.6667, 0.6667, 0.4776], ["N", 0.8333, 1.0, 0.4776], ["N", 0.6667, 0.1667, 0.4776], ["N", 0.8333, 0.5, 0.4776], ["N", 0.0, 0.8333, 0.4776], ["N", 1.0, 0.3333, 0.4776], ["Ga", 0.1667, 0.6667, 0.4355], ["Ga", 0.3333, 1.0, 0.4355], ["Ga", 0.1667, 0.1667, 0.4355], ["Ga", 0.3333, 0.5, 0.4355], ["Ga", 0.5, 0.8333, 0.4355], ["Ga", 0.5, 0.3333, 0.4355], ["Ga", 0.6667, 0.6667, 0.4355], ["Ga", 0.8333, 1.0, 0.4355], ["Ga", 0.6667, 0.1667, 0.4355], ["Ga", 0.8333, 0.5, 0.4355], ["Ga", 0.0, 0.8333, 0.4355], ["Ga", 1.0, 0.3333, 0.4355], ["N", 0.0, 0.5, 0.4218], ["N", 0.1667, 0.8333, 0.4218], ["N", 0.0, 0.0, 0.4218], ["N", 0.1667, 0.3333, 0.4218], ["N", 0.3333, 0.6667, 0.4218], ["N", 0.3333, 0.1667, 0.4218], ["N", 0.5, 0.5, 0.4218], ["N", 0.6667, 0.8333, 0.4218], ["N", 0.5, 0.0, 0.4218], ["N", 0.6667, 0.3333, 0.4218], ["N", 0.8333, 0.6667, 0.4218], ["N", 0.8333, 0.1667, 0.4218], ["Ga", 0.0, 0.5, 0.3797], ["Ga", 0.1667, 0.8333, 0.3797], ["Ga", 0.0, 0.0, 0.3797], ["Ga", 0.1667, 0.3333, 0.3797], ["Ga", 0.3333, 0.6667, 0.3797], ["Ga", 0.3333, 0.1667, 0.3797], ["Ga", 0.5, 0.5, 0.3797], ["Ga", 0.6667, 0.8333, 0.3797], ["Ga", 0.5, 0.0, 0.3797], ["Ga", 0.6667, 0.3333, 0.3797], ["Ga", 0.8333, 0.6667, 0.3797], ["Ga", 0.8333, 0.1667, 0.3797], ["N", 0.1667, 0.6667, 0.366], ["N", 0.3333, 1.0, 0.366], ["N", 0.1667, 0.1667, 0.366], ["N", 0.3333, 0.5, 0.366], ["N", 0.5, 0.8333, 0.366], ["N", 0.5, 0.3333, 0.366], ["N", 0.6667, 0.6667, 0.366], ["N", 0.8333, 1.0, 0.366], ["N", 0.6667, 0.1667, 0.366], ["N", 0.8333, 0.5, 0.366], ["N", 0.0, 0.8333, 0.366], ["N", 1.0, 0.3333, 0.366], ["H", 0.3333, 1.0, 0.344], ["H", 0.1667, 0.1667, 0.344], ["H", 0.3333, 0.5, 0.344], ["H", 0.5, 0.8333, 0.344], ["H", 0.6667, 0.6667, 0.344], ["H", 0.6667, 0.1667, 0.344], ["H", 0.8333, 0.5, 0.344], ["H", 0.0, 0.8333, 0.344], ["H", 1.0, 0.3333, 0.344], ["Ga", 0.9993, 0.501, 0.0017], ["Ga", 0.1674, 0.8328, 0.0008], ["Ga", 0.0025, 0.0074, 0.9997], ["Ga", 0.1704, 0.336, 0.9996], ["Ga", 0.3318, 0.6636, 1.0], ["Ga", 0.3339, 0.1672, 0.0001], ["Ga", 0.5019, 0.4996, 0.0016], ["Ga", 0.6675, 0.8304, 0.9994], ["Ga", 0.501, 0.9987, 0.9984], ["Ga", 0.6739, 0.335, 0.9989], ["Ga", 0.8345, 0.6671, 0.002], ["Ga", 0.8402, 0.1698, 0.9999], ["N", 0.1692, 0.6691, 0.0147], ["N", 0.3347, 0.0003, 0.0128], ["N", 0.1706, 0.1699, 0.0145], ["N", 0.3371, 0.5028, 0.0144], ["N", 0.5, 0.8318, 0.0126], ["N", 0.5034, 0.3312, 0.0131], ["N", 0.6685, 0.6662, 0.0147], ["N", 0.833, 0.9992, 0.0133], ["N", 0.6678, 0.1634, 0.0128], ["N", 0.833, 0.5012, 0.0152], ["N", 0.0028, 0.8379, 0.013], ["N", 0.0038, 0.3354, 0.0147], ["Ga", 0.1671, 0.6668, 0.0562], ["Ga", 0.334, 0.0003, 0.0554], ["Ga", 0.1673, 0.1676, 0.0558], ["Ga", 0.3333, 0.5003, 0.056], ["Ga", 0.4999, 0.8332, 0.0551], ["Ga", 0.5009, 0.3328, 0.0554], ["Ga", 0.6668, 0.6668, 0.0562], ["Ga", 0.8332, 0.0001, 0.0554], ["Ga", 0.6668, 0.166, 0.055], ["Ga", 0.8328, 0.4996, 0.0564], ["Ga", 0.0006, 0.8345, 0.0556], ["Ga", 0.0007, 0.3334, 0.0559], ["N", 0.0, 0.5, 0.0696], ["N", 0.1667, 0.8333, 0.0696], ["N", 0.0, 0.0, 0.0696], ["N", 0.1667, 0.3333, 0.0696], ["N", 0.3333, 0.6667, 0.0696], ["N", 0.3333, 0.1667, 0.0696], ["N", 0.5, 0.5, 0.0696], ["N", 0.6667, 0.8333, 0.0696], ["N", 0.5, 0.0, 0.0696], ["N", 0.6667, 0.3333, 0.0696], ["N", 0.8333, 0.6667, 0.0696], ["N", 0.8333, 0.1667, 0.0696], ["Ga", 0.0, 0.5, 0.1116], ["Ga", 0.1667, 0.8333, 0.1116], ["Ga", 0.0, 0.0, 0.1116], ["Ga", 0.1667, 0.3333, 0.1116], ["Ga", 0.3333, 0.6667, 0.1116], ["Ga", 0.3333, 0.1667, 0.1116], ["Ga", 0.5, 0.5, 0.1116], ["Ga", 0.6667, 0.8333, 0.1116], ["Ga", 0.5, 0.0, 0.1116], ["Ga", 0.6667, 0.3333, 0.1116], ["Ga", 0.8333, 0.6667, 0.1116], ["Ga", 0.8333, 0.1667, 0.1116], ["N", 0.1667, 0.6667, 0.1254], ["N", 0.3333, 1.0, 0.1254], ["N", 0.1667, 0.1667, 0.1254], ["N", 0.3333, 0.5, 0.1254], ["N", 0.5, 0.8333, 0.1254], ["N", 0.5, 0.3333, 0.1254], ["N", 0.6667, 0.6667, 0.1254], ["N", 0.8333, 1.0, 0.1254], ["N", 0.6667, 0.1667, 0.1254], ["N", 0.8333, 0.5, 0.1254], ["N", 0.0, 0.8333, 0.1254], ["N", 1.0, 0.3333, 0.1254], ["Ga", 0.1667, 0.6667, 0.1674], ["Ga", 0.3333, 1.0, 0.1674], ["Ga", 0.1667, 0.1667, 0.1674], ["Ga", 0.3333, 0.5, 0.1674], ["Ga", 0.5, 0.8333, 0.1674], ["Ga", 0.5, 0.3333, 0.1674], ["Ga", 0.6667, 0.6667, 0.1674], ["Ga", 0.8333, 1.0, 0.1674], ["Ga", 0.6667, 0.1667, 0.1674], ["Ga", 0.8333, 0.5, 0.1674], ["Ga", 0.0, 0.8333, 0.1674], ["Ga", 1.0, 0.3333, 0.1674], ["N", 0.0, 0.5, 0.1812], ["N", 0.1667, 0.8333, 0.1812], ["N", 0.0, 0.0, 0.1812], ["N", 0.1667, 0.3333, 0.1812], ["N", 0.3333, 0.6667, 0.1812], ["N", 0.3333, 0.1667, 0.1812], ["N", 0.5, 0.5, 0.1812], ["N", 0.6667, 0.8333, 0.1812], ["N", 0.5, 0.0, 0.1812], ["N", 0.6667, 0.3333, 0.1812], ["N", 0.8333, 0.6667, 0.1812], ["N", 0.8333, 0.1667, 0.1812], ["Ga", 0.0, 0.5, 0.2233], ["Ga", 0.1667, 0.8333, 0.2233], ["Ga", 0.0, 0.0, 0.2233], ["Ga", 0.1667, 0.3333, 0.2233], ["Ga", 0.3333, 0.6667, 0.2233], ["Ga", 0.3333, 0.1667, 0.2233], ["Ga", 0.5, 0.5, 0.2233], ["Ga", 0.6667, 0.8333, 0.2233], ["Ga", 0.5, 0.0, 0.2233], ["Ga", 0.6667, 0.3333, 0.2233], ["Ga", 0.8333, 0.6667, 0.2233], ["Ga", 0.8333, 0.1667, 0.2233], ["N", 0.1667, 0.6667, 0.237], ["N", 0.3333, 1.0, 0.237], ["N", 0.1667, 0.1667, 0.237], ["N", 0.3333, 0.5, 0.237], ["N", 0.5, 0.8333, 0.237], ["N", 0.5, 0.3333, 0.237], ["N", 0.6667, 0.6667, 0.237], ["N", 0.8333, 1.0, 0.237], ["N", 0.6667, 0.1667, 0.237], ["N", 0.8333, 0.5, 0.237], ["N", 0.0, 0.8333, 0.237], ["N", 1.0, 0.3333, 0.237], ["H", 0.3333, 1.0, 0.2589], ["H", 0.1667, 0.1667, 0.2589], ["H", 0.3333, 0.5, 0.2589], ["H", 0.5, 0.8333, 0.2589], ["H", 0.6667, 0.6667, 0.2589], ["H", 0.6667, 0.1667, 0.2589], ["H", 0.8333, 0.5, 0.2589], ["H", 0.0, 0.8333, 0.2589], ["H", 1.0, 0.3333, 0.2589], ["N", 0.9172, 0.0959, 0.9046], ["O", 0.9913, 0.462, 0.6457], ["Al", 0.4303, 0.767, 0.8845], ["O", 0.932, 0.4664, 0.8039], ["Al", 0.0121, 0.0289, 0.8844], ["Al", 0.704, 0.7812, 0.8773], ["O", 0.3311, 0.8061, 0.9084], ["O", 0.0959, 0.6313, 0.7166], ["O", 0.194, 0.2, 0.9179], ["O", 0.4383, 0.3853, 0.9119], ["Al", 0.5129, 0.8743, 0.6565], ["Al", 0.1435, 0.4885, 0.9461], ["Al", 0.8275, 0.4126, 0.6666], ["O", 0.3195, 0.1613, 0.6407], ["O", 0.6674, 0.8025, 0.9605], ["Al", 0.0495, 0.4548, 0.7278], ["O", 0.7434, 0.2185, 0.9133], ["Al", 0.3109, 0.2306, 0.8854], ["Al", 0.7301, 0.5713, 0.8316], ["Al", 0.5878, 0.0519, 0.7963], ["N", 0.6937, 0.6637, 0.9083], ["Al", 0.2152, 0.0682, 0.8257], ["O", 0.0548, 0.9218, 0.9132], ["Al", 0.4233, 0.9457, 0.7157], ["Al", 0.2076, 0.3285, 0.7172], ["Al", 0.8932, 0.2404, 0.8923], ["O", 0.888, 0.3345, 0.7425], ["Al", 0.7235, 0.9354, 0.7557], ["N", 0.1254, 0.4086, 0.6968], ["O", 0.0358, 0.2824, 0.787], ["O", 0.8571, 0.6808, 0.8053], ["O", 0.3446, 0.42, 0.7434], ["Ca", 0.7076, 0.9897, 0.9299], ["Al", 0.6668, 0.6514, 0.9471], ["O", 0.7035, 0.3279, 0.9606], ["O", 0.326, 0.2414, 0.8131], ["Ca", 0.2234, 0.9142, 0.8791], ["O", 0.8448, 0.282, 0.6842], ["Al", 0.5207, 0.5207, 0.8854], ["O", 0.1521, 0.7362, 0.7939], ["O", 0.4165, 0.5504, 0.8142], ["O", 0.2962, 0.6575, 0.9592], ["O", 0.8908, 0.1526, 0.6426], ["Al", 0.2877, 0.8249, 0.8227], ["O", 0.6648, 0.555, 0.7552], ["O", 0.2956, 0.8726, 0.7448], ["Al", 0.3092, 0.022, 0.7679], ["Al", 0.9962, 0.6485, 0.8166], ["Al", 0.9065, 0.1966, 0.7593], ["O", 0.4596, 0.4541, 0.6423], ["Ca", 0.6586, 0.558, 0.6698], ["O", 0.5332, 0.5941, 0.7031], ["Ca", 0.199, 0.2224, 0.7749], ["Al", 0.8215, 0.3487, 0.8319], ["Al", 0.5914, 0.7717, 0.7062], ["O", 0.0252, 0.0491, 0.9611], ["Al", 0.0793, 0.4487, 0.796], ["O", 0.153, 0.548, 0.7614], ["Al", 0.9584, 0.6675, 0.7114], ["O", 0.3682, 0.7133, 0.6412], ["O", 0.0117, 0.8234, 0.6932], ["O", 0.8584, 0.6749, 0.6411], ["Al", 0.9902, 0.828, 0.6566], ["O", 0.67, 0.1942, 0.8232], ["O", 0.5646, 0.8029, 0.7419], ["O", 0.1677, 0.513, 0.8286], ["O", 0.6689, 0.0086, 0.6752], ["O", 0.3228, 0.9924, 0.835], ["Al", 0.3434, 0.3469, 0.9439], ["O", 0.1614, 0.8674, 0.6424], ["O", 0.6863, 0.3671, 0.644], ["O", 0.1603, 0.8174, 0.9586], ["O", 0.6478, 0.8519, 0.6375], ["O", 0.8846, 0.8539, 0.8726], ["O", 0.2775, 0.2543, 0.6914], ["O", 0.8308, 0.5074, 0.8484], ["O", 0.3571, 0.7573, 0.8507], ["O", 0.8357, 0.6675, 0.9611], ["Al", 0.3218, 0.8193, 0.9454], ["N", 0.1905, 0.3574, 0.9594], ["O", 0.4295, 0.3742, 0.8608], ["Al", 0.0086, 0.3143, 0.6643], ["O", 0.0662, 0.1988, 0.7371], ["O", 0.3532, 0.0316, 0.6914], ["O", 0.3246, 0.1711, 0.959], ["N", 0.9958, 0.5078, 0.9615], ["O", 0.7598, 0.8417, 0.6885], ["O", 0.6416, 0.6345, 0.8539], ["O", 0.485, 0.1171, 0.7785], ["Al", 0.8544, 0.3323, 0.9429], ["Ca", 0.0357, 0.5415, 0.8753], ["Al", 0.8191, 0.6983, 0.7683], ["O", 0.9072, 0.3162, 0.8593], ["Al", 0.5206, 0.4835, 0.7319], ["O", 0.5806, 0.1009, 0.7216], ["O", 0.9538, 0.9583, 0.6438], ["O", 0.4585, 0.989, 0.6401], ["Al", 0.441, 0.4103, 0.8227], ["N", 0.0257, 0.3792, 0.917], ["O", 0.4722, 0.9716, 0.9582], ["Al", 0.7959, 0.9662, 0.6593], ["O", 0.8711, 0.1894, 0.9604], ["O", 0.8303, 0.5287, 0.6924], ["O", 0.1687, 0.9996, 0.7905], ["Ca", 0.5343, 0.1926, 0.9293], ["Ca", 0.4052, 0.6749, 0.775], ["Ca", 0.5033, 0.2077, 0.8438], ["O", 0.5309, 0.3398, 0.717], ["Al", 0.3339, 0.5879, 0.8422], ["Al", 0.1545, 0.0502, 0.9397], ["Al", 0.3079, 0.3089, 0.6554], ["Al", 0.0331, 0.2123, 0.9355], ["Ca", 0.2199, 0.6266, 0.6765], ["O", 0.4434, 0.8716, 0.8007], ["O", 0.8282, 0.8556, 0.7589], ["O", 0.165, 0.3269, 0.6429], ["Ca", 0.9731, 0.973, 0.7221], ["O", 0.6004, 0.4252, 0.815], ["O", 0.965, 0.7015, 0.7492], ["O", 0.8138, 0.0584, 0.726], ["O", 0.51, 0.4981, 0.9617], ["O", 0.2772, 0.1133, 0.7407], ["Al", 0.1384, 0.7103, 0.7556], ["O", 0.3991, 0.1339, 0.8915], ["O", 0.1065, 0.7351, 0.8461], ["Ca", 0.6601, 0.3014, 0.7537], ["O", 0.9693, 0.6525, 0.9103], ["N", 0.1633, 0.097, 0.8617], ["O", 0.4386, 0.8143, 0.6936], ["O", 0.611, 0.8644, 0.8872], ["Al", 0.7321, 0.1279, 0.704], ["Al", 0.9867, 0.6575, 0.9477], ["Al", 0.3746, 0.1864, 0.7104], ["O", 0.3988, 0.5902, 0.8791], ["Al", 0.3242, 0.0136, 0.6545], ["Al", 0.8931, 0.754, 0.9025], ["N", 0.742, 0.0708, 0.7788]]}, "definitions": "The barrier for holes is the channel's valence edge less the insulator's, and that for electrons is the insulator's conduction edge less the channel's. By our own rule, the glass's valence edge passes over one filled level for every 20 anions, which in oxides usually puts it 0.2 to 0.7 eV under the highest, and with nitrogen can put it further. Its conduction edge passes over up to as many empty levels that are spread over fewer than ten atoms.", "run_times": ["r²SCAN and HSE06 on the channel's crystal (4 atoms): 11 s on 16 vCPUs (Intel Xeon).", "melt, quench and vibrations of the glass with PET-MAD, 6 runs (126 atoms): 2,311 to 3,061 s each on 4 vCPUs (AMD EPYC).", "r²SCAN relaxation of the glass in the DFT code, 6 runs (126 atoms): 207 to 942 s each on 16 vCPUs (Intel Xeon).", "levels of the glass in the DFT code, once with HSE06 and twice with dielectric-dependent PBE0, 6 runs (126 atoms): 254 to 383 s each on 16 vCPUs (Intel Xeon).", "melt and quench of the insulator on the channel with PET-MAD, 10 runs (305 atoms): 667 to 3,592 s each on 16 vCPUs (AMD EPYC, Intel Xeon).", "r²SCAN relaxation of the stack in the DFT code, 10 runs (395 atoms): 414 to 1,340 s each on 16 vCPUs (Intel Xeon)."]}